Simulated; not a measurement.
{"formula": "Mg2Cr3O8", "space_group": "P-1", "property": "orbital make-up of the electronic states", "method": {"name": "r²SCAN+U (U = 1 eV on Cr), with Löwdin's projections of the states", "program": "our DFT code", "known_error": "In our tests on eleven compounds of Cr to Ni, VASP's U, which acts on other orbitals than our DFT code's, gave the d states 1 to 9 points more of the valence edge, in one made the lowest empty state another band's, and moved the d states' centre up by up to 0.4 eV and the anion's p down by up to 0.6 in the five where those were compared, while another choice of orbitals often changes a share by 10 to 60% of itself."}, "notes": ["Our DFT code projects the states on free atoms' orbitals, made orthogonal by Löwdin's method, and our own script averages over energy, so counts and shares are approximate.", "A shell's centre is the mean energy of the middle 80% of its filled states, over all its element's atoms, and its marks are the means around their 10% and 90% points. Its count includes its share of the bonds, so a formally empty shell has one too.", "What a shell has below the lowest energy that is counted, as in the 2s bands of N, O and F, is left out, so its count can be short.", "Energies are from the valence-band top, and states are counted down to −12 eV. A shell may have gaps between its marks, so its centre is a mean and needn't be a level. Weight in a distant band can pull a mark far out, and the centre too.", "The U lowers the filled states of the shell that it acts on and raises the empty ones, so these figures depend on its size.", "The shares of the highest filled and the lowest empty state are means over any states that are degenerate with them. Those within 0.3 eV can differ, since a flatter band nearby can outweigh that state.", "The rest of the states lies in shells that aren't named, such as most elements' outer s, or in no orbital, as between the atoms. Most metals' empty p shells aren't projected on, so their neighbours' counts and shares take in part of that weight.", "The remaining notes are on the crystal's structure and ground state.", "r²SCAN+U can choose the wrong magnetic order, or give one to a crystal that really has none.", "With a U, an order of the d orbitals can distort a crystal far more than it really does."], "caution": "The crystal's structure or ground state is in some doubt; see the notes after the results.", "structure": {"cell": {"a": 4.902, "b": 5.647, "c": 5.796, "alpha": 111.83, "beta": 91.23, "gamma": 113.61}, "sites": [["Mg", "2i", 0.1871, 0.4284, 0.6692], ["Cr", "1a", 0, 0, 0], ["Cr", "2i", 0.4986, 0.978, 0.2538], ["O", "2i", 0.076, 0.7985, 0.1584], ["O", "2i", 0.0869, 0.7681, 0.6884], ["O", "2i", 0.4409, 0.2204, 0.0841], ["O", "2i", 0.4586, 0.2205, 0.5828]], "relaxed_in": "r²SCAN+U (U = 1 eV on Cr)", "starting_structure": "a calculated one from the Alexandria database"}, "values": {"filled_shells": {"Cr 3d": {"electrons_per_atom": 3.9, "centre_eV": -3.38, "lower_mark_eV": -5.8, "upper_mark_eV": -0.6}, "O 2p": {"electrons_per_atom": 5.0, "centre_eV": -3.54, "lower_mark_eV": -5.6, "upper_mark_eV": -1.5}}, "shares_within_0.3_eV_of_the_valence_band_top_percent": {"O 2p": 49, "Cr 3d": 47, "the rest": 4}, "shares_within_0.3_eV_of_the_conduction_band_bottom_percent": {"Cr 3d": 58, "O 2p": 36, "the rest": 6}, "shares_of_the_highest_filled_state_percent": {"O 2p": 49, "Cr 3d": 47, "the rest": 4}, "shares_of_the_lowest_empty_state_percent": {"Cr 3d": 59, "O 2p": 36, "the rest": 5}, "other_spins_edge_below_the_valence_band_top_eV": 1.2, "other_spins_edge_above_the_conduction_band_bottom_eV": 1.6, "top_and_bottom_have_opposite_spins": false}, "ground_state": {"method": "r²SCAN+U", "program": "our DFT code", "energy_above_hull_meV_per_atom": 88, "magnetic_order": "ferromagnetic", "kind_of_order_is_decided_in_this_method": false}, "notes_on_the_results": {"notes": ["The remaining notes are on the crystal's structure and ground state.", "The crystal's relaxation began in space group C2/m with 13 atoms in the primitive cell, and didn't keep that symmetry.", "Another structure of this formula, one from the Materials Project in space group P6_3mc, lies 16 meV per atom below the crystal.", "The magnetic order is undecided, since the lowest states are too close to rank with confidence.", "The gap depends on the order: in r²SCAN+U and on the same k-points, another state, with opposed spins and no net moment, has a gap that is 0.19 eV wider.", "The electrons with a U may settle in several states, and this is the lowest that a search found in this cell.", "In our tests on oxides of tetravalent or pentavalent Cr, so narrow a gap in r²SCAN with a U was typically a quarter of HSE06's. So it may be several times too narrow, though the only one that we could set against measurement was too wide."]}, "run_times": {"this_property": ["Our DFT code, r²SCAN+U single point with density of states (13 atoms, 252 k-points, 1,716-point k-mesh for the density of states, spin-polarised): 97 s on 16 vCPUs (AMD EPYC)."]}}